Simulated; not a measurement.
{"formula": "C12H24HgI2O6", "space_group": "C2/m", "property": "band gap", "method": {"name": "HSE06, without phonons or spin–orbit coupling, but for the values that name the coupling", "program": "dft", "known_error": "In our tests on crystals of molecules or rare-gas atoms, HSE06's gap was 2 to 4.6 eV narrower than our G₀W₀'s and 3.8 narrower than one measured band gap, though 0.3 above one edge of absorption."}, "notes": ["The change that spin–orbit coupling makes to the gap is from HSE06 made self-consistent with it.", "Coordinates of k are in the reciprocal axes of the conventional cell."], "structure": {"cell": {"a": 12.789, "b": 11.239, "c": 8.984, "beta": 135.34}, "sites": [["Hg", "2a", 0, 0, 0], ["H", "8j", 0.0257, 0.3932, 0.6715], ["H", "8j", 0.1078, 0.3064, 0.2406], ["H", "8j", 0.131, 0.4014, 0.1079], ["H", "8j", 0.1437, 0.2081, 0.7357], ["H", "8j", 0.171, 0.2953, 0.6], ["H", "8j", 0.2, 0.397, 0.942], ["C", "8j", 0.0827, 0.3165, 0.0961], ["C", "8j", 0.1468, 0.3958, 0.7782], ["C", "8j", 0.1986, 0.2879, 0.7468], ["O", "4i", 0.3139, 0, 0.2622], ["O", "8j", 0.1447, 0.2212, 0.0769], ["I", "4i", 0.0761, 0, 0.362]], "relaxed_in": "r²SCAN+rVV10", "starting_structure": "a measured one from the Crystallography Open Database"}, "values": {"band_gap_eV": 4.18, "gap_type": "indirect", "valence_top_at": "zone-boundary point k = (0.5, 0.5, −0.5)", "conduction_bottom_at": "zone-boundary point k = (0, 1, 0)", "least_direct_gap_eV": 4.23, "least_direct_gap_at": "zone-boundary point k = (0, 1, 0)", "band_gap_with_spin_orbit_eV": 3.96, "least_direct_gap_with_spin_orbit_eV": 4.02}, "ground_state": {"method": "r²SCAN+rVV10", "program": "dft", "energy_above_hull_meV_per_atom": 194, "band_gap_eV": 3.4, "band_gap_with_spin_orbit_eV": 3.2, "magnetic_order": "none"}, "notes_on_the_results": {"notes": ["The remaining notes are on the crystal's structure and ground state.", "Its volume ends 6% smaller than in the measured structure from which it began. The calculation leaves out thermal and zero-point expansion."]}, "run_times": {"this_property": ["HSE06 single point with band energies, 2 runs (45 atoms): 11 s (2×2×2 k-mesh, bands at 1 k-point) and 29 s (16 k-points, bands at 3 k-points) on 16 vCPUs (Intel Xeon).", "HSE06+SOC single point with band energies (45 atoms, 2×2×2 k-mesh, bands at 1 k-point): 59 s on 32 vCPUs (Intel Xeon).", "Together these used 42 vCPU-minutes."]}}